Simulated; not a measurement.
{"formula": "Sr2Au4Zn3Ga", "space_group": "P-4m2", "property": "Mössbauer parameters", "of": {"nucleus": "197Au"}, "method": {"name": "r²SCAN", "program": "dft", "known_error": "Those of linear gold(I) were 11 to 38% too small, and those of square-planar gold(III) up to 1.9 mm/s off, most of all where the measured one is near zero."}, "notes": ["Spin–orbit coupling is left out, which can move the gradients at and beside Au. In our tests it moved some heavy elements' by next to nothing, and Bi's in Bi₂Se₃ by over half.", "The line was fitted to shifts from −1.47 to +2.45 mm/s, so one outside that range may be further off."], "values": {"sites": {"Au1": {"isomer_shift_mm_per_s": null, "quadrupole_splitting_mm_per_s": 2.05, "Vzz_1e21_V_per_m2": 19.3, "asymmetry": 0, "Vzz_axis": "along c"}, "Au2": {"isomer_shift_mm_per_s": null, "quadrupole_splitting_mm_per_s": 1.83, "Vzz_1e21_V_per_m2": 17.3, "asymmetry": 0, "Vzz_axis": "along c"}, "Au3": {"isomer_shift_mm_per_s": null, "quadrupole_splitting_mm_per_s": 0.97, "Vzz_1e21_V_per_m2": 9.05, "asymmetry": 0.28, "Vzz_axis": "at right angles to c"}}}, "structure": {"cell": {"a": 4.585, "c": 10.132}, "sites": [["Sr", "2g", 0, 0.5, 0.2462], ["Au", "1a", 0, 0, 0], ["Au", "1b", 0.5, 0.5, 0], ["Au", "2g", 0, 0.5, 0.6248], ["Zn", "1c", 0.5, 0.5, 0.5], ["Zn", "2g", 0, 0.5, 0.877], ["Ga", "1d", 0, 0, 0.5]], "relaxed_in": "r²SCAN", "starting_structure": "a calculated one from the Alexandria database"}, "ground_state": {"method": "r²SCAN", "program": "dft", "energy_above_hull_meV_per_atom": 4, "magnetic_order": "none"}, "notes_on_the_results": {"notes": ["The parameters are for atoms at rest. Velocities are for the γ ray of 77.3 keV. The splitting has the sign of eQVzz, for the ground level's tabulated quadrupole moment Q of +547 mb (Stone, IAEA, INDC(NDS)-0833, 2021). A site's number counts its element's sites in the structure's order.", "At Au1 the isomer shift comes out as +4.65 mm/s.", "At Au2 the isomer shift comes out as +4.55 mm/s.", "At Au3 the isomer shift comes out as +4.98 mm/s.", "By Löwdin's projections in the DFT code, Au1's d orbitals hold 9.77 electrons, and dxy + dx²−y² − (dxz + dyz)/2 − dz² is 0.00, with z along the axis of Vzz; Au2's d orbitals hold 9.77 electrons, and dxy + dx²−y² − (dxz + dyz)/2 − dz² is 0.00, with z along the axis of Vzz; Au3's d orbitals hold 9.67 electrons, and dxy + dx²−y² − (dxz + dyz)/2 − dz² is −0.02, with z along the axis of Vzz. These counts move charge from anions to cations, so they compare only between sites with like neighbours, and to about 0.03 electron. A positive imbalance makes Vzz more positive, but uneven p orbitals, which aren't counted, often outweigh it.", "The isomer shift is against a source in Pt, from the density at the nucleus by a straight line that is fitted to the measured shifts of 12 sites. It misses those by nearly a fifth of their range, so the shift isn't given as a value."]}, "run_times": {"this_property": ["r²SCAN single point with electric field gradients (10 atoms, 1,960 k-points): 5.2 min on 4 vCPUs (Intel Xeon).", "r²SCAN single point with electric field gradients on a coarser k-mesh as a check (10 atoms, 968 k-points): 66 s on 4 vCPUs (Intel Xeon).", "r²SCAN single point (10 atoms, 432 k-points): 46 s on 4 vCPUs (AMD EPYC).", "Together these used 28 vCPU-minutes."]}}